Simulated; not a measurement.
{"formula": "Sc3CoGe3", "space_group": "C2/m", "property": "magnetic ground state among collinear orders", "method": {"name": "r²SCAN", "program": "dft", "known_error": "On metals of V to Ni other than oxides and halides in our tests, it told rightly whether a magnet has a net moment or is an antiferromagnet in 82 of 96, made strong magnets' net moments 14% too large on average, and gave moments to 13 of 22 that have no magnetic order. Its competing phases and elements may have used any of our builds. Put on one zero, their energies agreed within 0.13 meV per atom in nine of ten, but about one magnetic run in fifty ended in another state."}, "notes": ["The moments are spins alone, and a site's is that within a sphere whose radius is about 0.4 of its atom's shortest bond.", "A label such as Sc1 counts that element's sites, in the structure's order.", "r²SCAN puts the magnetic metals Cr, Fe and Co too low in energy beside many of their compounds, so one that has been made can seem unstable, most of all where that element is among its competing phases.", "Plain r²SCAN's moments in the antiferromagnetic metals that we tested were about right where the measured ones are large, but 1 to 2 μB too high where those are about 2 μB or less. Plain r²SCAN also gives moments, small or large, to many metals that have no magnetic order."], "caution": "Some of these results are doubtful; see the notes after them.", "structure": {"cell": {"a": 10.014, "b": 4.027, "c": 13.005, "beta": 110.21}, "sites": [["Sc", "4i", 0.0295, 0, 0.3823], ["Sc", "4i", 0.0956, 0, 0.9194], ["Sc", "4i", 0.2416, 0, 0.227], ["Co", "4i", 0.256, 0, 0.5886], ["Ge", "4i", 0.3634, 0, 0.4499], ["Ge", "4i", 0.3702, 0, 0.9242], ["Ge", "4i", 0.4609, 0, 0.7592]], "relaxed_in": "r²SCAN", "starting_structure": "a calculated one from the Alexandria database"}, "values": {"magnetic_order": "antiferromagnetic", "kind_of_order_is_decided_in_this_method": false, "net_moment_μB_per_formula_unit": 0.0, "site_moments_μB": {"Sc1": [0.04, -0.04], "Sc3": [0.04, -0.04], "Co": [0.92, -0.92]}, "list_of_orders": [{"order": "spins opposed in none of the Co–Co pairs at 3.03 Å, all at 4.84 Å and none at 10.11 Å", "energy_meV_per_magnetic_atom": -2.5}, {"order": "the ground state's order (spins opposed in none of the Co–Co pairs at 3.03 Å, none at 4.84 Å and all at 10.11 Å)", "energy_meV_per_magnetic_atom": -1.2}, {"order": "parallel spins", "energy_meV_per_magnetic_atom": 0}, {"order": "spins opposed in none of the Co–Co pairs at 3.03 Å, all at 4.84 Å and all at 10.11 Å", "energy_meV_per_magnetic_atom": 2.4}, {"order": "spins opposed in all of the Co–Co pairs at 3.03 Å, none at 4.84 Å and all at 10.11 Å", "energy_meV_per_magnetic_atom": 43}]}, "ground_state": {"method": "r²SCAN", "program": "dft", "energy_above_hull_meV_per_atom": 4}, "notes_on_the_results": {"notes": ["By their coarse meshes of k-points, the list's energies can be several meV off.", "The magnetic order is undecided, since the lowest states are too close to rank with confidence. One of them has a net moment of 0.6 μB per formula unit, and the values are for another. Spins are parallel out to 10.09 Å, and opposed in all of the Co–Co pairs at 10.11 Å and in none at 10.32 Å. The spins form (001) layers 2.2 to 10.0 Å apart, two up and two down.", "This is the lowest state found from 14 collinear starts. The list's distances and energies, per Co, are from rougher runs with fewer k-points, on the structure relaxed from parallel spins. With the full k-points, and relaxed only where that promised a gain, this state lies 2.0 meV per Co below parallel spins. Relaxing this order promised next to no gain, so its structure is the one to which the parallel start relaxed. The order that is lowest in the list ends 0.2 meV per Co above this one. The list leaves out further states, from +4.8 up."]}}